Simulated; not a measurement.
{"formula": "BaMnSn2F8", "space_group": "P-1", "property": "one free layer's structure and bands, and the energy to peel it off the crystal", "method": {"name": "r²SCAN+U+rVV10 (U = 1.7 eV on Mn), with HSE06 for the gap that is marked so", "program": "dft", "known_error": "Layers with moments or a Hubbard U are all but untested against measurement, and in our tests of r²SCAN+rVV10 on others its exfoliation energies lay within the wide scatter of measurements for three crystals and 35% under the one measurement for a fourth, the gaps of 11 monolayers were on average a fifth narrower than tunnelling spectra give on a substrate (which itself narrows them), and the ionisation energies of three dichalcogenides were within 0.15 eV of the usual values on a substrate, so that with the narrow gaps their affinities came out 0.4 to 0.6 eV too large, while wide-gap BN's ionisation energy was 1.5 eV too small. Those tests were all without HSE06."}, "notes": ["Energies are for each Å² that the layer has in the crystal.", "The gap is called direct or indirect in the zone of the layer's magnetic cell.", "Here k is in the reciprocal vectors of the layer's cell.", "The layer's gap and levels depend on the Hubbard U, and on the program: in our tests on three such layers, two programs' gaps differed by 0.03 to 0.5 eV.", "The layer's other figures leave out spin–orbit coupling.", "The free layer keeps the order of spins that it has within the crystal, and no other was tried.", "The layer was relaxed with about 14 Å of vacuum between its images, keeping its symmetry, and wasn't tested for distortions or unstable vibrations.", "The space group and the ground state are the bulk crystal's, as are the sizes of the errors in the later notes, though their warnings about the method hold for the layer too.", "The remaining notes are on the crystal's structure and ground state.", "In our tests on five chlorides and bromides, the gap in r²SCAN with a U was up to 1.5 eV too narrow. We have tested no fluoride, whose gap may be several eV too narrow.", "r²SCAN+U+rVV10 can choose the wrong magnetic order, or give one to a crystal that really has none."], "caution": "Some of these results are doubtful; see the notes after them.", "structure": {"free_layer": {"layer_group_in_its_standard_setting": "p-1", "cell": {"a": 8.718, "b": 8.502, "gamma": 116.88}, "columns": ["element", "x", "y", "height_Å", "moment_within_its_sphere_μB"], "atoms": [["Ba", 0.0, 0.0, 0.0, 0.0], ["Ba", 0.0, 0.5, 0.0, 0.0], ["Mn", 0.5, 0.25, 0.0, 4.03], ["Mn", 0.5, 0.75, 0.0, -4.03], ["Sn", 0.7219, 0.1197, -2.747, 0.0], ["Sn", 0.7219, 0.6197, -2.747, 0.0], ["Sn", 0.2781, 0.3803, 2.747, 0.0], ["Sn", 0.2781, 0.8803, 2.747, 0.0], ["F", 0.7366, 0.3773, -2.012, 0.01], ["F", 0.7366, 0.8773, -2.012, -0.01], ["F", 0.938, 0.221, -1.548, 0.0], ["F", 0.938, 0.721, -1.548, 0.0], ["F", 0.5769, 0.053, -1.075, 0.01], ["F", 0.5769, 0.553, -1.075, -0.01], ["F", 0.2922, 0.156, -1.059, 0.03], ["F", 0.2922, 0.656, -1.059, -0.03], ["F", 0.7078, 0.344, 1.059, 0.03], ["F", 0.7078, 0.844, 1.059, -0.03], ["F", 0.4231, 0.447, 1.075, 0.01], ["F", 0.4231, 0.947, 1.075, -0.01], ["F", 0.062, 0.279, 1.548, 0.0], ["F", 0.062, 0.779, 1.548, 0.0], ["F", 0.2634, 0.1227, 2.012, 0.01], ["F", 0.2634, 0.6227, 2.012, -0.01]], "relaxed_in": "r²SCAN+U+rVV10 (U = 1.7 eV on Mn)"}, "bulk_crystal": {"cell": {"a": 4.481, "b": 5.955, "c": 7.242, "alpha": 91.13, "beta": 105.02, "gamma": 87.89}, "sites": [["Ba", "1a", 0, 0, 0], ["Mn", "1b", 0, 0, 0.5], ["Sn", "2i", 0.388, 0.4416, 0.7176], ["F", "2i", 0.0446, 0.7141, 0.2899], ["F", "2i", -0.0284, 0.7516, 0.6881], ["F", "2i", 0.4418, 0.0695, 0.6757], ["F", "2i", 0.5085, 0.7145, 0.0038]], "relaxed_in": "r²SCAN+U+rVV10 (U = 1.7 eV on Mn)", "starting_structure": "a calculated one from the Alexandria database"}}, "values": {"exfoliation_energy_meV_per_Å2": null, "layer_band_gap_eV": null, "layer_spacing_in_the_crystal_Å": 5.95, "shortest_contact_between_layers_Å": 2.55}, "ground_state": {"method": "r²SCAN+U+rVV10", "program": "dft", "energy_above_hull_meV_per_atom": 76, "magnetic_order": "antiferromagnetic"}, "notes_on_the_results": {"notes": ["As the free layer relaxes it breaks or forms bonds (Ba–F goes from 2.98 to 4.06 Å), so it's no longer the crystal's layer. The state of the free layer is in doubt, since its cell was still changing at our limit on its steps. So the relaxed layer's figures are unreliable, and none is given as a value. Its structure is given as its runs left it.", "The layer changes its shape when it's freed, with atoms moving by up to 1.0 Å.", "The layer's gap comes out indirect, with its valence top at Γ and its conduction bottom at k = (0.5, 0), but by under 0.1 eV, too little for the method to settle.", "In HSE06, by the DFT code, at the same positions and without spin–orbit coupling, the layer's gap is 4.63 eV. The crystal's gap in HSE06 is 4.52 eV.", "In the DFT code's r²SCAN+U+rVV10, the layer's gap is 3.80 eV with spin–orbit coupling and 3.81 eV without. The run with the coupling was started with the spins along the layer's normal.", "The cell given is the layer's magnetic one, with 2 times the area of its chemical cell.", "The shortest contact between the crystal's layers is Sn–F, which may be partly a chemical bond, unlike those in the van der Waals crystals of our tests.", "The longer bonds between the layers would make the crystal count as three-dimensional if all were about 0.1 Å shorter, so calling it layered says little about how firmly the layers hold.", "The remaining notes are on the crystal's structure and ground state.", "The crystal's relaxation moved far from the starting structure."]}, "run_times": {"this_property": ["r²SCAN+U+rVV10 single point, 12 runs (24 atoms, spin-polarised): from 10 s (45 k-points) to 15 s (9 k-points, cell with vacuum) on 16 vCPUs (AMD EPYC), summing to 2.6 min.", "r²SCAN+U+rVV10 relaxation in a fixed cell, 12 runs (24 atoms, 9 k-points, spin-polarised, cell with vacuum): from 23 s to 37 s (both of those: 7 steps) on 16 vCPUs (AMD EPYC), summing to 5.6 min.", "r²SCAN+U+rVV10 single point with band energies, 7 runs (24 atoms, 9 k-points, spin-polarised, cell with vacuum): from 28 s (bands at 15 k-points) to 75 s (bands at 67 k-points) on 16 vCPUs (AMD EPYC), summing to 6.3 min.", "HSE06 single point with band energies (24 atoms, 4 k-points, bands at 2 k-points, spin-polarised, cell with vacuum): 38 s on 32 vCPUs (AMD EPYC).", "HSE06 single point with band energies (24 atoms, 18 k-points, bands at 4 k-points, spin-polarised): 43 s on 16 vCPUs (AMD EPYC).", "r²SCAN+U+rVV10+SOC single point with band energies (24 atoms, 9 k-points, bands at 15 k-points, cell with vacuum): 1.8 min on 16 vCPUs (AMD EPYC).", "Together these used 4.9 vCPU-hours."]}}